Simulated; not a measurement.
{"formula": "Mg2AgZn3", "space_group": "R-3m", "property": "electric field gradients and quadrupole couplings", "method": {"name": "r²SCAN", "program": "dft", "known_error": "In our tests on 74 crystals, 83 quadrupole couplings of various elements lay typically 10% from the measured ones, and within 25% four times in five, though small ones can be far off."}, "notes": ["The gradients are for atoms at rest. Vzz is the tensor's principal value of largest size. A coupling is the size of eQVzz/h, for the isotope's tabulated quadrupole moment Q (Stone, IAEA, INDC(NDS)-0833, 2021)."], "caution": "Some of these results are doubtful; see the notes after them.", "structure": {"cell": {"a": 5.155, "c": 13.032}, "sites": [["Mg", "6c", 0, 0, 0.3757], ["Ag", "3a", 0, 0, 0], ["Zn", "9d", 0.5, 0, 0.5]], "relaxed_in": "r²SCAN", "starting_structure": "a calculated one from the Alexandria database"}, "values": {"sites": {"Mg": {"Vzz_1e21_V_per_m2": 0.22, "asymmetry": 0.0, "isotope": "25Mg", "quadrupole_coupling_size_MHz": 1.04, "highest_NQR_line_MHz": 0.312}, "Ag": {"Vzz_1e21_V_per_m2": -3.81, "asymmetry": 0.0}, "Zn": {"Vzz_1e21_V_per_m2": -3.0, "asymmetry": 0.02, "Vzz_axis": "at 40° to its shortest bond (to Zn)", "isotope": "67Zn", "quadrupole_coupling_size_MHz": 8.85, "highest_NQR_line_MHz": 2.65}}}, "ground_state": {"method": "r²SCAN", "program": "dft", "energy_above_hull_meV_per_atom": 0, "magnetic_order": "none"}, "notes_on_the_results": {"notes": ["Among the atoms of Zn, Vzz lies along 3 different directions.", "At Mg and Ag, a coarser mesh of k-points may change the gradient by up to a quarter, or by 0.04 × 10²¹ V/m² where it is small."]}, "run_times": {"this_property": ["r²SCAN single point with electric field gradients (6 atoms, 16×16×16 k-mesh): 10 s on 16 vCPUs (AMD EPYC).", "r²SCAN single point with electric field gradients (6 atoms, 2,000 k-points): 17 s on 4 vCPUs (AMD EPYC).", "Together these used 3.8 vCPU-minutes."]}}